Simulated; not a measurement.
{"formula": "Cs2UO2Br4", "space_group": "P2_1/c", "property": "large polarons", "method": {"name": "r²SCAN+rVV10, by Fröhlich's model and Feynman's solution of it, from the band masses, the Born charges and the vibrations at Γ, with the response to a field in r²SCAN", "program": "dft", "known_error": "In our tests on six simple semiconductors and halides, the electrons' coupling lay within 20% of the value that follows from measurements in five (listed by Devreese, arXiv:cond-mat/0004497) and was half of it in CuCl (whose measured phonon we took from memory), and holes, edges of d or f bands and compounds of Pb, Bi or Po weren't tested."}, "notes": ["Spin–orbit coupling is left out. Where an edge is made of the levels of U or Br, other than s levels, it can change that carrier's mass severalfold, and the other values change with the mass.", "Masses are in electron masses, at the polar phonons' energy from each band edge, and α is the Fröhlich coupling. The model leaves out short-range forces, which can trap a carrier whatever its α.", "Here k is in the reciprocal vectors of the cell that is given.", "The remaining notes are on the crystal's structure and ground state.", "Where empty 5f levels set the gap, that in r²SCAN+rVV10 can be far narrower than a hybrid functional's, and we haven't tested it against measurement.", "With spin–orbit coupling a gap in r²SCAN+rVV10 is usually too narrow, so it needn't be nearer the real one than the gap without."], "caution": "Some of these results are doubtful; see the notes after them.", "structure": {"cell": {"a": 6.372, "b": 9.68, "c": 9.862, "beta": 104.24}, "sites": [["Cs", "4e", 0.3258, 0.1186, 0.6628], ["U", "2a", 0, 0, 0], ["O", "4e", 0.2134, 0.1002, 0.963], ["Br", "4e", 0.1571, 0.0602, 0.2869], ["Br", "4e", 0.2576, 0.7404, 0.5279]], "relaxed_in": "r²SCAN+rVV10", "starting_structure": "a measured one from the Crystallography Open Database"}, "values": {"electron_frohlich_coupling": null, "electron_polaron_binding_meV": null, "electron_polaron_mass_m_e": null, "hole_frohlich_coupling": null, "hole_polaron_binding_meV": null, "hole_polaron_mass_m_e": null, "mean_longitudinal_polar_phonon_meV": null}, "ground_state": {"method": "r²SCAN+rVV10", "program": "dft", "energy_above_hull_meV_per_atom": 0, "magnetic_order": "none"}, "notes_on_the_results": {"notes": ["A polar vibration is so soft that the coupling depends on small errors in the forces. The lowest polar one lies at 29 cm⁻¹, and its kinetic energy is 35% Br, 31% U and 31% Cs. Adding (2.5 meV)² to the square of each vibration's energy changes the coupling by more than our limit of 8%.", "ε∞ is 3.07 and ε₀ is 5.76, and 1/ε∞ − 1/ε₀, as a mean over directions, is 0.151. The longitudinal polar modes that screen most lie between 8 and 32 meV. One mean stands for them only roughly. Of all this, only ε∞ counts as a value.", "Electrons, at Γ: their bands are flat in some direction, so they have no mass, and the model doesn't apply.", "Holes, at the zone-boundary point k = (0.5, 0, 0): the conductivity mass is 5.3, and α uses ⟨√m⟩² = 5.6. Summed over the polar modes, α is 11.41, and with a mean phonon of 15 meV the length √(ħ/2mω) is 6.7 Å. The polaron is bound by 251 meV, and its mass is 1600. The polaron's binding and mass are unsure, since so strongly coupled a carrier may well trap itself and hop, which a large polaron's model doesn't describe. None of these numbers for the holes counts as a value, since they rest on that soft vibration."]}, "run_times": {"this_property": ["r²SCAN+rVV10 finite-difference Γ-point phonons with their ground state (18 atoms, 36 k-points): 64 min on 16 vCPUs (AMD EPYC).", "r²SCAN DFPT permittivity and Born charges with their ground state (18 atoms, 36 k-points, 4×4×4 k-mesh for the field's response in a reduced basis): 3.5 min on 16 vCPUs (AMD EPYC).", "r²SCAN+rVV10 single point with band energies, 2 runs (18 atoms, 20 k-points, bands at 105 k-points): 21 to 33 s each on 16 vCPUs (AMD EPYC).", "Together these used 18 vCPU-hours."]}}